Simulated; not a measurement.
{"material": "amorphous Al₅₁La₄₉ oxide", "family": "amorphous high-κ oxides", "design": {"base": "La", "second": "Al", "second_percent": 51, "third": null, "third_percent": 0, "fourth": null, "fourth_percent": 0, "nitrogen": 0}, "nominal_atomic_percent": {"Al": 20.4, "La": 19.6, "O": 60.0}, "method": "One cell of this glass, which learned potentials quenched from the melt and DFT then relaxed. One cell's values scatter about the glass's. Springs kept the hot anions from pairing. So fast a quench leaves more disorder than a real glass has, and the composition may really crystallise or unmix. VASP then calculated the cells in r²SCAN+rVV10 at one k-point, without spin. A cell counts as relaxed if no force is over 0.15 eV/Å. A learned potential proposes how the ions follow a strain or a field, and directions in which it slides are pinned. That can leave one cell's modulus a fifth too high. The moduli are Voigt's averages, an upper bound. Neighbours are counted within 1.32 times the cation's usual distance to its three nearest anions, and their means are over the cations. The mean bond length averages each kind of bond's median. The formation energy is from the elements' crystals and molecules, whose runs had their own cutoff and k-meshes, with no correction. The electrons' responses are plain r²SCAN's. The spectrum is of independent electrons on a finer mesh, with the empty bands raised by HSE06's shift. Tauc's line is fitted where α is 30,000 to 200,000 per cm, and no gap is given where it ends well below the cells' lowest transitions. The index is at 633 nm, from ε∞ in a finite field, with that spectrum's dispersion.", "check_against_measurements": {"summary": "Against measurements on dense films and bulk glasses of oxides and oxynitrides, this method's mean error, and its root-mean-square error in a change, were: density 1% low and 5% (45 cases); Young's modulus 18% low and 21% (29 cases); index 1% high and 3% (34 cases); dielectric constant κ 3% low and 37% (76 cases); Tauc gap 13% low and 23% (31 cases, and 1 with no value). Over amorphous materials of all sorts, they were 1% high and 2% for 50 bond lengths, and 1% high and 13% for 53 coordination numbers. No formation energy or thermal conductivity was compared.", "properties": {"density": {"bar": "met", "least_change_taken_as_resolved": "12%"}, "Young's modulus": {"bar": "missed, with an error in a change of 21% (23% among films), against a bar of 11% and 64% for predicting no change", "least_change_taken_as_resolved": "26%"}, "refractive index": {"bar": "missed, with an error in a change of 4.1% among films, against a bar of 3.5% and 19% for predicting no change", "least_change_taken_as_resolved": "7%"}, "dielectric constant κ": {"bar": "missed, with an error in a change of 37% (45% among films), against a bar of 15% and 90% for predicting no change", "least_change_taken_as_resolved": "57%"}, "Tauc gap": {"bar": "missed, with an error in a change of 23%, against a bar of 9% and 39% for predicting no change", "least_change_taken_as_resolved": "26%"}, "mean bond length": {"bar": "missed, with an error in a change of 2.7% among films, against a bar of 2% and 22% for predicting no change", "least_change_taken_as_resolved": "4%"}, "mean coordination number": {"bar": "missed, with an error in a change of 13% (15% among films), against a bar of 10% and 69% for predicting no change", "least_change_taken_as_resolved": "17%"}}}, "known_limit": "In the comparison with measurements, five of nine films with much La or Zr had a calculated κ of 1.6 to 1.8 times the measured one, though two of LaLuO₃ had a third too little. So a rise in κ that comes from adding either may not be real.", "atoms_in_the_cell": {"Al": 21, "La": 19, "O": 60}, "density_g_per_cm3": 4.822, "youngs_modulus_gpa": 95.923, "mean_coordination": 5.425, "mean_bond_length_angstrom": 2.207, "formation_energy_ev_per_atom": -3.498, "static_dielectric_constant": 16.355, "refractive_index": 1.865, "tauc_gap_ev": 5.716, "bulk_modulus_gpa": 88.509, "shear_modulus_gpa": 36.352, "electronic_dielectric_constant": 3.398, "hse06_gap_between_levels_at_gamma_ev": 5.185, "failures": [], "structure_from_the_learned_potential": {"cubic_cell_side_angstrom": 11.279, "positions_angstrom": {"Al": [[5.632, 6.434, 6.954], [9.529, 0.691, 7.594], [9.622, 7.847, 4.549], [6.388, 1.318, 3.707], [10.186, 7.712, 10.018], [4.188, 1.057, 2.254], [11.276, 0.604, 0.89], [7.28, 1.507, 9.217], [7.424, 9.906, 3.01], [3.57, 7.844, 5.147], [10.132, 8.94, 1.852], [4.958, 9.595, 1.23], [6.945, 1.403, 6.402], [10.747, 4.929, 10.841], [2.763, 5.313, 6.425], [4.721, 0.474, 10.615], [5.275, 10.34, 4.971], [3.693, 6.942, 2.131], [10.185, 2.314, 10.224], [10.692, 3.179, 2.207], [1.741, 6.206, 9.351]], "La": [[0.714, 9.187, 6.679], [10.066, 0.726, 4.288], [4.756, 4.143, 3.714], [8.37, 4.218, 4.923], [0.061, 3.766, 7.244], [8.181, 9.144, 7.077], [8.18, 10.34, 11.0], [2.365, 3.409, 0.782], [2.078, 1.955, 5.054], [1.818, 8.746, 10.926], [6.853, 6.997, 3.353], [4.927, 5.84, 10.64], [1.655, 9.887, 3.062], [1.655, 0.789, 9.255], [4.214, 3.122, 8.162], [4.338, 9.475, 8.303], [8.12, 4.871, 8.959], [0.788, 6.219, 3.545], [7.57, 3.21, 1.096]], "O": [[4.085, 0.661, 8.986], [3.195, 2.402, 2.959], [6.434, 0.87, 10.579], [3.847, 6.741, 6.514], [6.434, 2.215, 7.875], [10.681, 10.581, 2.124], [3.72, 10.524, 2.113], [1.259, 10.829, 0.194], [8.376, 2.668, 9.89], [0.46, 7.489, 9.146], [9.181, 6.264, 3.968], [10.692, 8.498, 0.256], [3.79, 3.97, 5.908], [9.697, 0.804, 0.006], [9.203, 2.901, 3.102], [3.176, 7.23, 9.67], [6.891, 4.832, 11.019], [0.678, 4.358, 2.358], [10.847, 8.275, 3.317], [3.815, 1.375, 0.507], [0.279, 1.649, 2.325], [8.162, 0.098, 8.594], [9.565, 6.161, 10.464], [4.027, 9.428, 5.793], [4.826, 0.519, 4.074], [10.545, 3.948, 9.413], [9.204, 4.632, 6.966], [7.764, 0.282, 3.553], [6.506, 2.464, 5.028], [4.962, 7.815, 1.291], [3.774, 3.941, 10.229], [6.498, 10.377, 1.451], [3.799, 5.26, 1.648], [5.768, 2.085, 2.284], [11.206, 2.482, 5.251], [6.806, 4.73, 2.886], [2.079, 5.121, 8.03], [1.354, 5.145, 5.441], [9.999, 3.699, 0.631], [2.15, 7.73, 1.92], [10.663, 1.495, 8.602], [2.085, 2.186, 7.404], [8.948, 8.724, 9.315], [0.609, 2.056, 10.954], [1.148, 5.434, 10.846], [6.474, 5.969, 5.476], [5.924, 9.238, 3.775], [1.879, 8.122, 4.833], [8.695, 1.575, 6.314], [4.567, 9.953, 10.774], [6.121, 8.011, 7.622], [6.35, 11.004, 6.237], [8.32, 8.999, 4.479], [4.179, 6.848, 3.818], [8.397, 8.851, 1.866], [10.141, 7.905, 6.2], [1.1, 11.04, 4.92], [5.695, 5.264, 8.271], [10.146, 10.607, 6.732], [2.074, 9.839, 8.552]]}}, "structure_relaxed_by_dft": {"cubic_cell_side_angstrom": 11.278, "positions_angstrom": {"Al": [[5.634, 6.434, 6.953], [9.542, 0.7, 7.596], [9.622, 7.843, 4.563], [6.392, 1.312, 3.71], [10.166, 7.713, 10.027], [4.194, 1.044, 2.257], [11.268, 0.609, 0.898], [7.285, 1.5, 9.222], [7.414, 9.896, 3.017], [3.58, 7.847, 5.141], [10.113, 8.94, 1.863], [4.97, 9.579, 1.224], [6.95, 1.409, 6.403], [10.755, 4.933, 10.851], [2.765, 5.322, 6.417], [4.734, 0.473, 10.612], [5.271, 10.339, 4.98], [3.704, 6.932, 2.125], [10.188, 2.326, 10.233], [10.677, 3.177, 2.205], [1.733, 6.216, 9.344]], "La": [[0.71, 9.198, 6.656], [10.06, 0.729, 4.285], [4.775, 4.134, 3.723], [8.371, 4.222, 4.925], [0.061, 3.772, 7.238], [8.176, 9.155, 7.071], [8.193, 10.338, 11.01], [2.378, 3.394, 0.8], [2.065, 1.955, 5.038], [1.801, 8.752, 10.922], [6.867, 6.994, 3.337], [4.902, 5.816, 10.63], [1.644, 9.884, 3.031], [1.673, 0.803, 9.267], [4.222, 3.123, 8.141], [4.314, 9.452, 8.305], [8.127, 4.858, 8.972], [0.777, 6.22, 3.53], [7.567, 3.188, 1.085]], "O": [[4.093, 0.663, 8.982], [3.202, 2.393, 2.964], [6.446, 0.884, 10.597], [3.856, 6.745, 6.511], [6.438, 2.213, 7.88], [10.653, 10.587, 2.129], [3.729, 10.507, 2.111], [1.258, 10.823, 0.229], [8.382, 2.667, 9.883], [0.444, 7.49, 9.155], [9.222, 6.248, 3.965], [10.673, 8.514, 0.261], [3.802, 3.986, 5.904], [9.688, 0.825, 0.019], [9.186, 2.891, 3.093], [3.173, 7.251, 9.645], [6.872, 4.82, 11.013], [0.657, 4.368, 2.337], [10.843, 8.293, 3.331], [3.818, 1.361, 0.512], [0.274, 1.652, 2.334], [8.174, 0.098, 8.595], [9.56, 6.158, 10.488], [4.028, 9.426, 5.806], [4.826, 0.514, 4.07], [10.554, 3.957, 9.416], [9.208, 4.648, 6.969], [7.764, 0.267, 3.567], [6.503, 2.465, 5.028], [4.982, 7.796, 1.281], [3.738, 3.919, 10.206], [6.499, 10.381, 1.459], [3.8, 5.243, 1.651], [5.773, 2.078, 2.284], [11.188, 2.505, 5.249], [6.814, 4.73, 2.88], [2.066, 5.137, 8.016], [1.371, 5.146, 5.413], [9.999, 3.677, 0.614], [2.162, 7.725, 1.907], [10.674, 1.502, 8.613], [2.095, 2.188, 7.391], [8.916, 8.711, 9.322], [0.615, 2.051, 10.967], [1.16, 5.44, 10.846], [6.49, 5.977, 5.474], [5.909, 9.227, 3.779], [1.886, 8.122, 4.826], [8.698, 1.588, 6.321], [4.589, 9.949, 10.765], [6.123, 8.017, 7.619], [6.349, 11.01, 6.24], [8.304, 8.975, 4.485], [4.181, 6.834, 3.817], [8.381, 8.828, 1.879], [10.128, 7.91, 6.22], [1.102, 11.05, 4.884], [5.702, 5.274, 8.281], [10.153, 10.625, 6.709], [2.044, 9.857, 8.546]]}}, "run_times": ["melt and quench on the learned potential PET-MAD-S 1.6 (with VASP's single points, to correct its pressure), 6 runs (100 atoms): 3,639 to 7,904 s each on 4 vCPUs (AMD EPYC, Intel Xeon).", "r²SCAN+rVV10 relaxation in VASP, 6 runs (100 atoms): 363 to 1,317 s each on 16 vCPUs (AMD EPYC, Intel Xeon).", "r²SCAN response to a field in VASP, 4 runs (100 atoms): 1,660 to 3,812 s each on 16 vCPUs (AMD EPYC).", "r²SCAN+rVV10 force constants in VASP, 4 runs (100 atoms): 551 to 1,813 s each on 16 vCPUs (AMD EPYC, Intel Xeon).", "r²SCAN+rVV10 elastic constants in VASP, 6 runs (100 atoms): 739 to 1,807 s each on 16 vCPUs (AMD EPYC).", "HSE06 levels in VASP, 4 runs (100 atoms): 163 to 374 s each on 16 vCPUs (AMD EPYC).", "r²SCAN optical spectrum in VASP, 4 runs (100 atoms): 434 to 1,576 s each on 16 vCPUs (AMD EPYC).", "r²SCAN response to a field in VASP (again, by damped steps, as the Born charges had missed their sum rule) (100 atoms): 3,593 s on 16 vCPUs (AMD EPYC)."]}